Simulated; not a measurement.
{"formula": "SrNi2Sn2", "space_group": "P4/nmm", "property": "surface energy and work function", "of": {"face": "(1 0 1)", "termination": "half a plane of Sr, with NiSn at 1.03 Å beneath it as cut"}, "method": {"name": "r²SCAN on a slab", "program": "dft", "known_error": "In our r²SCAN tests, work functions were 0.2 eV too low on average and up to 0.7 (37 faces of 16 crystals), and five elements' mean surface energies within 21% of measurement; compounds' are untested."}, "notes": ["The slab has no spin, so any moment that Ni would take up at the face is left out.", "The surface stress is rough: in our test on one face of a metal, it went from 0.8 to 1.9 N/m with the mesh and the thickness.", "The cut leaves half of one plane on each side, and a face that ends in a whole plane can have very different values.", "The cut breaks 15.9 Sr–Ni (3.36 to 3.44 Å), 15.9 Sr–Sn (3.42 to 3.47 Å), 7.9 Ni–Sn (2.56 to 2.60 Å) and 4.0 Sn–Sn (3.17 Å) bonds per nm², for the two new faces together.", "The slab is bare and stoichiometric. A learned potential (PET-OMat) chose its cut and starting positions, from which r²SCAN relaxed it, with its middle held. A reconstruction may have been missed, and no other thickness was tried.", "The values leave out spin–orbit coupling."], "structure": {"origin_choice": 2, "cell": {"a": 4.483, "c": 10.31}, "sites": [["Sr", "2c", 0.25, 0.25, 0.2426], ["Ni", "2a", 0.75, 0.25, 0], ["Ni", "2c", 0.25, 0.25, 0.6279], ["Sn", "2b", 0.75, 0.25, 0.5], ["Sn", "2c", 0.25, 0.25, 0.8807]], "relaxed_in": "r²SCAN", "starting_structure": "a calculated one from the Open Quantum Materials Database", "slab": {"atoms": 60, "thickness_A": 12.3, "surface_cell": {"a": 8.97, "b": 11.24, "gamma": 90.0}}}, "values": {"surface_energy_J_per_m2": 1.04, "work_function_eV": 2.76, "tensile_surface_stress_averaged_over_directions_N_per_m": 1.0, "outer_atoms_move_out_from_slab_middle_A": {"Sr": -0.19}}, "ground_state": {"method": "r²SCAN", "program": "dft", "energy_above_hull_meV_per_atom": 22, "magnetic_order": "none"}, "notes_on_the_results": {"notes": ["Another cut of this face gives 1.06 J/m², as the mean of its two sides.", "Another cut of this face gives 1.04 J/m²."]}, "run_times": {"this_property": ["The learned potential PET-OMat, first guess at the structure, which DFT may not use (10 atoms): 8 s on 4 vCPUs (Intel Xeon).", "The learned potential PET-OMat, screening and relaxations of candidate slabs, 4 runs (at most 112 atoms): from 31 s (1 face) to 6.7 min (13 faces) on 16 vCPUs, summing to 8.6 min.", "r²SCAN relaxation in a fixed cell, 6 runs (cell with vacuum): from 40 s (30 atoms, 36 k-points, 4 steps) to 4.3 min (60 atoms, 20 k-points, 4 steps) on 16 vCPUs (Intel Xeon), summing to 10 min.", "r²SCAN single point, 11 runs: from 12 s (10 atoms, 1,183 k-points) to 3.5 min (60 atoms, 35 k-points, cell with vacuum) on 16 vCPUs, summing to 10 min.", "Together these used 7.7 vCPU-hours.", "These runs were for 6 cuts of its faces together."]}}